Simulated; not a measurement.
{"formula": "Cu2MgSiSe4", "space_group": "I-42m", "property": "electronic permittivity and Born charges", "method": {"name": "HSE06 perturbation theory, with the ions held, on the structure from r²SCAN", "program": "dft", "known_error": "In our tests of HSE06 on 19 crystals without moments, the electronic permittivity was typically 2% from the measured one, and at worst 35% too low."}, "notes": ["Those differ slightly, which adds to the error of any difference between the runs, and can by itself fail a check.", "The indices and the reflectance, at normal incidence, hold well below the gap and above the vibrations, and the polarisability is by Clausius and Mossotti's relation. A single permittivity is a mean over directions, and the single index and the reflectance follow from the mean electronic permittivity. The principal indices are listed lowest first, and the birefringence is their spread.", "Tensors have x along a and y in the plane of a and b, and a Born tensor is that of the atom at its site's listed position, with a row for each direction of the field.", "The structure's stability wasn't tested in HSE06.", "The remaining notes are on the crystal's structure and ground state.", "r²SCAN puts Cu's and Ag's filled d levels too high, so such a compound's gap is typically 0.6 to 1.1 eV too narrow, and can close."], "caution": "Some of these results are doubtful; see the notes after them.", "values": {"electronic_permittivity": 6.43, "refractive_index": 2.54, "principal_refractive_indices": [2.503, 2.503, 2.601], "birefringence": 0.098, "reflectance_below_the_gap": 0.189, "electronic_polarisability_Å3_per_formula_unit": 27.0, "electronic_permittivity_tensor": [[6.26, 0, 0], [0, 6.26, 0], [0, 0, 6.76]], "born_charges_e": [{"site": "Cu", "mean": 0.86, "tensor": [[0.87, -0.04, 0], [0.04, 0.87, 0], [0, 0, 0.85]]}, {"site": "Mg", "mean": 2.15, "tensor": [[2.38, 0, 0], [0, 2.38, 0], [0, 0, 1.67]]}, {"site": "Si", "mean": 2.63, "tensor": [[2.44, 0, 0], [0, 2.44, 0], [0, 0, 3.01]]}, {"site": "Se", "mean": -1.62, "tensor": [[-1.64, -0.48, 0.1], [-0.48, -1.64, 0.1], [0.26, 0.26, -1.59]]}]}, "structure": {"cell": {"a": 5.681, "c": 10.869}, "sites": [["Cu", "4d", 0, 0.5, 0.25], ["Mg", "2a", 0, 0, 0], ["Si", "2b", 0, 0, 0.5], ["Se", "8i", 0.228, 0.228, 0.3718]], "relaxed_in": "r²SCAN", "starting_structure": "a calculated one from the Open Quantum Materials Database"}, "ground_state": {"method": "r²SCAN", "program": "dft", "energy_above_hull_meV_per_atom": 15, "magnetic_order": "none"}, "notes_on_the_results": {"notes": ["The field's k-mesh was a little too coarse. So HSE06's response is corrected by two thirds of the change that r²SCAN shows from that mesh to a converged one, since HSE06's electronic permittivity changed by about that share in our tests. Uncorrected, the mean electronic permittivity is 6.28.", "Where the gap without exact exchange is narrow or closed, as it is here, HSE06's electronic permittivity can be far off."]}, "run_times": {"this_property": ["HSE06 single point (8 atoms, 75 k-points): 28 s on 16 vCPUs (AMD EPYC).", "HSE06 DFPT permittivity and Born charges with their ground state (8 atoms, 75 k-points): 8.8 min on 32 vCPUs (AMD EPYC).", "r²SCAN DFPT permittivity and Born charges with their ground state (8 atoms, 75 k-points): 3.2 min on 4 vCPUs (AMD EPYC).", "r²SCAN DFPT permittivity and Born charges with their ground state (8 atoms, 147 k-points, further k-points of its own for the field's response): 19 s on 16 vCPUs (AMD EPYC).", "Together these used 5.1 vCPU-hours."]}}